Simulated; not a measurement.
{"series": "The ions of ReOₙBr, in the gas", "what_changes": "the number of O ligands, n", "about": "These values are gathered from the members' own records, and the series may have further members that aren't given here. A pair of members is compared in the methods that have both. The methods disagree on it if two put it in opposite orders, each by more than any stated margin, and it's otherwise too close to tell if one is within that margin. Signs are counted likewise. A percentage is null where the mean size is within the margin. Agreement between methods doesn't show that they're right.", "quantities": [{"quantity": "the vertical ionisation energy, in eV", "methods_and_checks": ["Single points in PySCF, in a triple-zeta basis with diffuse functions (quadruple zeta for CCSD(T)), on ωB97X-D3(BJ) structures, with a shared spin–orbit shift and, unless the value is vertical, zero-point energy. A member may never have been made. The check that follows covers only the members that are marked as within it. On 24 measured vertical ionisation energies of transition metals' compounds (d⁰ and d¹⁰ halides and oxides, metallocenes and two carbonyls), ωB97M-V is off by a mean of 0.22 eV (2.3%), which passes the limit of 5% that was set beforehand, as do its trends."], "members": [{"member": "ReBr", "note": "The methods disagree on the spin of ReBr: the quintet is lower in ωB97M-V, by up to 0.07 eV. The relaxed ReBr is taken as the septet in every method.", "ωB97M-V": 7.89, "PBE0-D3(BJ)": 7.86, "r²SCAN-D4": 7.91, "B2GP-PLYP-D3(BJ)": 7.81, "CCSD(T)": 7.92}, {"member": "ReOBr", "ωB97M-V": 8.98, "PBE0-D3(BJ)": 8.75, "r²SCAN-D4": 8.68, "B2GP-PLYP-D3(BJ)": 8.92, "CCSD(T)": 8.8}, {"member": "ReO2Br", "note": "In the reference determinant of B2GP-PLYP-D3(BJ), ReO2Br⁺ at the neutral's structure is a mixture of spins (⟨S²⟩ is 1.07, against 0.75 for a pure doublet), which makes B2GP-PLYP-D3(BJ) less sure.", "ωB97M-V": 9.9, "PBE0-D3(BJ)": 9.67, "r²SCAN-D4": 9.5, "B2GP-PLYP-D3(BJ)": 10.1, "CCSD(T)": 9.7}, {"member": "ReO3Br", "note": "In the reference determinant of B2GP-PLYP-D3(BJ), ReO3Br⁺ at the neutral's structure is a mixture of spins (⟨S²⟩ is 0.97, against 0.75 for a pure doublet), which makes B2GP-PLYP-D3(BJ) less sure.", "ωB97M-V": 11.94, "PBE0-D3(BJ)": 11.76, "r²SCAN-D4": 11.59, "B2GP-PLYP-D3(BJ)": 12.15, "CCSD(T)": 12.08}], "agreement": {"margin": 0.05, "all methods": {"on_each_member's_sign": {"agree": 4, "disagree": 0}, "on_each_pair's_order": {"agree": 6, "disagree": 0}}, "PBE0-D3(BJ) against ωB97M-V": {"on_each_member's_sign": {"agree": 4, "disagree": 0}, "on_each_pair's_order": {"agree": 6, "disagree": 0}, "mean_difference": -0.167, "mean_absolute_difference_as_percent_of_the_mean_size": 1.7, "mean_absolute_difference_in_changes_between_members_as_percent_of_their_mean_size": 5.0}, "r²SCAN-D4 against ωB97M-V": {"on_each_member's_sign": {"agree": 4, "disagree": 0}, "on_each_pair's_order": {"agree": 6, "disagree": 0}, "mean_difference": -0.258, "mean_absolute_difference_as_percent_of_the_mean_size": 2.8, "mean_absolute_difference_in_changes_between_members_as_percent_of_their_mean_size": 10.0}, "B2GP-PLYP-D3(BJ) against ωB97M-V": {"on_each_member's_sign": {"agree": 4, "disagree": 0}, "on_each_pair's_order": {"agree": 6, "disagree": 0}, "mean_difference": 0.0675, "mean_absolute_difference_as_percent_of_the_mean_size": 1.4, "mean_absolute_difference_in_changes_between_members_as_percent_of_their_mean_size": 8.6}, "CCSD(T) against ωB97M-V": {"on_each_member's_sign": {"agree": 4, "disagree": 0}, "on_each_pair's_order": {"agree": 6, "disagree": 0}, "mean_difference": -0.0525, "mean_absolute_difference_as_percent_of_the_mean_size": 1.4, "mean_absolute_difference_in_changes_between_members_as_percent_of_their_mean_size": 9.4}}}, {"quantity": "the adiabatic ionisation energy, in eV", "methods_and_checks": ["Single points in PySCF, in a triple-zeta basis with diffuse functions (quadruple zeta for CCSD(T)), on ωB97X-D3(BJ) structures, with a shared spin–orbit shift and, unless the value is vertical, zero-point energy. A member may never have been made. Each ion has the lowest form that any start reached. Other isomers weren't searched for, and may lie lower. The check that follows covers only the members that are marked as within it. On 23 measured adiabatic ionisation energies of transition metals' compounds (small oxides, carbonyls, Cp compounds and three monofluorides), ωB97M-V is off by a mean of 0.22 eV (2.9%), which passes the limit of 5% that was set beforehand, as do its trends."], "members": [{"member": "ReBr", "note": "The methods disagree on the spin of ReBr: the quintet is lower in ωB97M-V, by up to 0.07 eV. The relaxed ReBr is taken as the septet in every method.", "ωB97M-V": 7.62, "PBE0-D3(BJ)": 7.58, "r²SCAN-D4": 7.61, "B2GP-PLYP-D3(BJ)": 7.54, "CCSD(T)": 7.71}, {"member": "ReOBr", "ωB97M-V": 8.93, "PBE0-D3(BJ)": 8.71, "r²SCAN-D4": 8.66, "B2GP-PLYP-D3(BJ)": 8.87, "CCSD(T)": 8.79}, {"member": "ReO2Br", "ωB97M-V": 9.75, "PBE0-D3(BJ)": 9.51, "r²SCAN-D4": 9.34, "B2GP-PLYP-D3(BJ)": 9.5, "CCSD(T)": 9.62}, {"member": "ReO3Br", "ωB97M-V": 11.82, "PBE0-D3(BJ)": 11.67, "r²SCAN-D4": 11.59, "B2GP-PLYP-D3(BJ)": 11.91, "CCSD(T)": 11.88}], "agreement": {"margin": 0.05, "all methods": {"on_each_member's_sign": {"agree": 4, "disagree": 0}, "on_each_pair's_order": {"agree": 6, "disagree": 0}}, "PBE0-D3(BJ) against ωB97M-V": {"on_each_member's_sign": {"agree": 4, "disagree": 0}, "on_each_pair's_order": {"agree": 6, "disagree": 0}, "mean_difference": -0.162, "mean_absolute_difference_as_percent_of_the_mean_size": 1.7, "mean_absolute_difference_in_changes_between_members_as_percent_of_their_mean_size": 5.0}, "r²SCAN-D4 against ωB97M-V": {"on_each_member's_sign": {"agree": 4, "disagree": 0}, "on_each_pair's_order": {"agree": 6, "disagree": 0}, "mean_difference": -0.23, "mean_absolute_difference_as_percent_of_the_mean_size": 2.4, "mean_absolute_difference_in_changes_between_members_as_percent_of_their_mean_size": 9.2}, "B2GP-PLYP-D3(BJ) against ωB97M-V": {"on_each_member's_sign": {"agree": 4, "disagree": 0}, "on_each_pair's_order": {"agree": 6, "disagree": 0}, "mean_difference": -0.075, "mean_absolute_difference_as_percent_of_the_mean_size": 1.3, "mean_absolute_difference_in_changes_between_members_as_percent_of_their_mean_size": 7.7}, "CCSD(T) against ωB97M-V": {"on_each_member's_sign": {"agree": 4, "disagree": 0}, "on_each_pair's_order": {"agree": 6, "disagree": 0}, "mean_difference": -0.03, "mean_absolute_difference_as_percent_of_the_mean_size": 1.1, "mean_absolute_difference_in_changes_between_members_as_percent_of_their_mean_size": 6.6}}}, {"quantity": "the adiabatic electron affinity, in eV", "methods_and_checks": ["Single points in PySCF, in a triple-zeta basis with diffuse functions (quadruple zeta for CCSD(T)), on ωB97X-D3(BJ) structures, with a shared spin–orbit shift and, unless the value is vertical, zero-point energy. A member may never have been made. Each ion has the lowest form that any start reached. Other isomers weren't searched for, and may lie lower. The check that follows covers only the members that are marked as within it. On 36 measured adiabatic electron affinities of transition metals' compounds (mostly oxides and carbonyls, with only two halides), ωB97M-V is off by a mean of 0.20 eV (9.8%), which passes the limit of 12% that was set beforehand, as do its trends."], "members": [{"member": "ReBr", "note": "The methods disagree on the spin of ReBr: the quintet is lower in ωB97M-V, by up to 0.07 eV. The relaxed ReBr is taken as the septet in every method.", "ωB97M-V": 2.05, "PBE0-D3(BJ)": 1.69, "r²SCAN-D4": 1.61, "B2GP-PLYP-D3(BJ)": 1.94, "CCSD(T)": 1.92}, {"member": "ReOBr", "ωB97M-V": 2.16, "PBE0-D3(BJ)": 2.01, "r²SCAN-D4": 1.97, "B2GP-PLYP-D3(BJ)": 2.14, "CCSD(T)": 2.23}, {"member": "ReO2Br", "ωB97M-V": 2.59, "PBE0-D3(BJ)": 2.5, "r²SCAN-D4": 2.42, "B2GP-PLYP-D3(BJ)": 2.33, "CCSD(T)": 2.45}, {"member": "ReO3Br", "ωB97M-V": 2.13, "PBE0-D3(BJ)": 1.97, "r²SCAN-D4": 1.82, "B2GP-PLYP-D3(BJ)": 1.71, "CCSD(T)": 1.91}], "agreement": {"margin": 0.05, "all methods": {"on_each_member's_sign": {"agree": 4, "disagree": 0}, "on_each_pair's_order": {"agree": 4, "disagree": 1, "too_close_to_tell": 1}}, "PBE0-D3(BJ) against ωB97M-V": {"on_each_member's_sign": {"agree": 4, "disagree": 0}, "on_each_pair's_order": {"agree": 5, "disagree": 0, "too_close_to_tell": 1}, "mean_difference": -0.19, "mean_absolute_difference_as_percent_of_the_mean_size": 8.5, "mean_absolute_difference_in_changes_between_members_as_percent_of_their_mean_size": 49.7}, "r²SCAN-D4 against ωB97M-V": {"on_each_member's_sign": {"agree": 4, "disagree": 0}, "on_each_pair's_order": {"agree": 5, "disagree": 0, "too_close_to_tell": 1}, "mean_difference": -0.277, "mean_absolute_difference_as_percent_of_the_mean_size": 12.4, "mean_absolute_difference_in_changes_between_members_as_percent_of_their_mean_size": 56.4}, "B2GP-PLYP-D3(BJ) against ωB97M-V": {"on_each_member's_sign": {"agree": 4, "disagree": 0}, "on_each_pair's_order": {"agree": 4, "disagree": 1, "too_close_to_tell": 1}, "mean_difference": -0.202, "mean_absolute_difference_as_percent_of_the_mean_size": 9.1, "mean_absolute_difference_in_changes_between_members_as_percent_of_their_mean_size": 81.8}, "CCSD(T) against ωB97M-V": {"on_each_member's_sign": {"agree": 4, "disagree": 0}, "on_each_pair's_order": {"agree": 4, "disagree": 0, "too_close_to_tell": 2}, "mean_difference": -0.105, "mean_absolute_difference_as_percent_of_the_mean_size": 6.3, "mean_absolute_difference_in_changes_between_members_as_percent_of_their_mean_size": 53.3}}}, {"quantity": "the peak of the total cross section for ionisation by electrons, in Å²", "methods_and_checks": ["The binary-encounter-Bethe (BEB) model, on PySCF's Hartree–Fock orbitals with its threshold moved to DFT's ionisation energy, or on G₀W₀'s levels from ωB97X-D3(BJ). Both have core potentials beyond Ne. On 1 measured peak cross section of a transition metal's compound, BEB on Hartree–Fock's levels is off by 0.30 Å² (2.0%), but that is too few to judge."], "members": [{"member": "ReBr", "note": "The methods disagree on the spin of ReBr: the quintet is lower in ωB97M-V, by up to 0.07 eV. The relaxed ReBr is taken as the septet in every method.", "BEB on Hartree–Fock's levels": 9.63, "BEB on G₀W₀'s levels": 10.8}, {"member": "ReOBr", "BEB on Hartree–Fock's levels": 9.71, "BEB on G₀W₀'s levels": 11.3}, {"member": "ReO2Br", "BEB on Hartree–Fock's levels": 9.95, "BEB on G₀W₀'s levels": 11.5}, {"member": "ReO3Br", "BEB on Hartree–Fock's levels": 10.4, "BEB on G₀W₀'s levels": 12.2}], "agreement": {"BEB on G₀W₀'s levels against BEB on Hartree–Fock's levels": {"on_each_member's_sign": {"agree": 4, "disagree": 0}, "on_each_pair's_order": {"agree": 6, "disagree": 0}, "mean_difference": 1.53, "mean_absolute_difference_as_percent_of_the_mean_size": 15.4, "mean_absolute_difference_in_changes_between_members_as_percent_of_their_mean_size": 75.7}}}, {"quantity": "the mean static electronic polarisability, in Å³", "methods_and_checks": ["ωB97M-V without its VV10 term, in PySCF, with all electrons in x2c-TZVPPall and diffuse functions. The polarisability is the electronic part alone, from the dipole in small static fields. The check that follows covers only the members that are marked as within it. On 16 measured polarisabilities (of hydrides, halides, three metallocenes and OsO4), ωB97M-V is off by a mean of 0.31 Å³ (3.6%), which passes the limit of 6% that was set beforehand, as do its trends."], "members": [{"member": "ReBr", "note": "The methods disagree on the spin of ReBr: the quintet is lower in ωB97M-V, by up to 0.07 eV. The relaxed ReBr is taken as the septet in every method.", "ωB97M-V": 10.8}, {"member": "ReOBr", "ωB97M-V": 10.3}, {"member": "ReO2Br", "ωB97M-V": 9.54}, {"member": "ReO3Br", "ωB97M-V": 9.84}]}]}